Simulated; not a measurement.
{"formula": "Fe2SiO4", "space_group": "Pmc2_1", "property": "relaxed structure and ground state", "method": {"name": "revPBE", "program": "dft", "in_general": "The crystal is relaxed with density functional theory in a plane-wave PAW code, using revPBE, a GGA functional, with spin. DFT starts from a learned potential's guess (PET-MAD or PET-OMat) where that lies near the starting structure, and from the starting structure too where the guess goes far. A few collinear magnetic orders are tried wherever a moment survives, and the relaxation keeps the starting symmetry unless such an order lowers it. All this is at 0 K, for perfectly ordered crystals, without zero-point energy, spin–orbit coupling, a Hubbard U or long-range dispersion forces."}, "structure": {"cell": {"a": 5.992, "b": 4.968, "c": 10.627}, "sites": [["Fe", "2a", 0, 0.225, 0], ["Fe", "2b", 0.5, 0.2742, 0.4441], ["Fe", "4c", 0.2205, 0.24, 0.7169], ["Si", "2a", 0, 0.3305, 0.3199], ["Si", "2b", 0.5, 0.1779, 0.13], ["O", "2a", 0, 0.0018, 0.3245], ["O", "2a", 0, 0.4403, 0.1708], ["O", "2b", 0.5, 0.041, 0.2733], ["O", "2b", 0.5, 0.4919, 0.6276], ["O", "4c", 0.2186, 0.4788, 0.3855], ["O", "4c", 0.2815, 0.0283, 0.0604]], "relaxed_in": "revPBE", "starting_structure": "a measured one from the Crystallography Open Database", "before_relaxation": {"space_group": "Pnma", "cell": {"a": 10.471, "b": 6.086, "c": 4.818}, "sites": [["Fe", "4a", 0, 0, 0], ["Fe", "4c", 0.22, 0.25, 0.4853], ["Si", "4c", 0.4025, 0.25, 0.9292], ["O", "4c", 0.0471, 0.25, 0.7076], ["O", "4c", 0.4072, 0.25, 0.2687], ["O", "8d", 0.1637, 0.5383, 0.2884]]}}, "values": {"volume_Å3_per_atom": 11.3, "density_g_per_cm3": 4.28, "formation_energy_eV_per_atom": -1.535, "band_gap_eV": 0.14, "least_direct_gap_eV": 0.15, "magnetic_order": "antiferromagnetic", "net_spin_moment_μB_per_formula_unit": 0.0, "largest_atomic_spin_moment_μB": 3.36}, "measured": ["Measured at 293 K, in space group Pnma: a = 10.471 Å, b = 6.086 Å and c = 4.818 Å (Smyth, American Mineralogist 60, 1092, 1975; COD 9000469). The relaxed volume is 3.0% larger. The relaxed crystal is less symmetric than the measured one: its cell's shape differs by strains of up to 2.5%, and its atoms are displaced by up to 0.20 Å."], "notes_on_the_results": {"notes": ["Relaxed Fe₂SiO₄: space group Pmc2_1, 28 atoms in the primitive cell, 11.30 Å³ per atom, 4.28 g/cm³", "The crystal began in space group Pnma with 28 atoms in the primitive cell, and lost some of that symmetry.", "Neighbours: Fe1 has 6 O at 2.05 to 2.32 Å [FeO₆ octahedron, uneven bonds, angles 69 to 111°]. Fe2 has 6 O at 2.07 to 2.35 Å [FeO₆ octahedron, uneven bonds, angles 68 to 109°]. Fe3 has 6 O at 2.12 to 2.30 Å and 1 Fe at 2.64 Å [FeO₆ octahedron, angles 72 to 113°]. Si1 and Si2 have 4 O at 1.63 to 1.68 Å [SiO₄ tetrahedron, angles 103 to 116°]. O1, O2, O3, O4, O5 and O6 have 1 Si at 1.63 to 1.68 Å and 3 Fe at 2.05 to 2.35 Å. The shortest Fe–Si distance is 2.74 Å and Si–Si 3.69 Å.", "Formation energy: −1.535 eV per atom, from ferromagnetic bcc Fe (space group Im-3m), Si (space group Fd-3m) and O₂ molecules.", "Magnetism: antiferromagnetic, with no net moment. Spins are parallel out to 3.35 Å, and opposed in all of the Fe1–Fe3 pairs at 3.52 Å and in all at 3.76 Å. The spins form alternating (010) layers, 2.5 Å apart. The moments within atomic spheres, whose radii are about 0.4 of each atom's shortest bond and so grow with it, are Fe3 ±3.33, Fe1 ±3.36, Fe2 ±3.36, O2 ±0.05, O3 ±0.03, O1 ±0.11, O4 ±0.09 μB.", "This is the lowest state found from 38 collinear starts. On the structure to which parallel spins first relaxed, rougher runs with fewer k-points give the states these energies in meV per Fe, by the share of Fe–Fe pairs that are opposed: this order (none at 3.05 Å, none at 3.37 Å, all at 3.65 Å and half at 5.87 Å), −26; none at 3.05 Å, half at 3.37 Å, half at 3.65 Å and 3/4 at 5.87 Å, −19.9; none at 3.05 Å, half at 3.37 Å, half at 3.65 Å and 1/4 at 5.87 Å, −19.9; none at 3.05 Å, 1/4 at 3.37 Å, 3/4 at 3.65 Å and 5/8 at 5.87 Å, −17.1; all at 3.05 Å, half at 3.37 Å, half at 3.65 Å and 1/4 at 5.87 Å, −2.1; parallel, 0. With each relaxed and with the full k-points, this state lies 28 meV per Fe below parallel spins. The list leaves out further states, from −16.2 up.", "Parallel spins gain 16.1 meV per Fe by a distortion that changes the crystal's symmetry, to which an opposed order led, and the comparison allows for that.", "Band gap (revPBE): 0.14 eV, indirect, from the zone-boundary point k = (0, 0.5, 0) to the zone-boundary point k = (0.5, 0.5, 0). The least direct gap is 0.15 eV, at the zone-boundary point k = (0, 0.5, 0). Here k is in the reciprocal axes of the conventional cell."]}, "run_times": {"this_calculation": ["The learned potential PET-OMat, first guess at the structure, which DFT may not use (28 atoms): 15 s on 4 vCPUs (AMD EPYC).", "revPBE single point, 10 runs (28 atoms): from 10 s (60 k-points, light settings) to 1.8 min (60 k-points, spin-polarised, light settings) on 4 vCPUs (AMD EPYC), summing to 11 min.", "revPBE single point, 41 runs (spin-polarised): from 12 s (28 atoms, 60 k-points, light settings) to 3.0 min (28 atoms, 280 k-points) on 16 vCPUs, summing to 30 min.", "revPBE relaxation, 6 runs (28 atoms, spin-polarised): from 98 s (120 k-points, 6 steps) to 6.6 min (120 k-points, 12 steps) on 16 vCPUs, summing to 22 min.", "revPBE single point with band energies, 2 runs (28 atoms, 120 k-points, spin-polarised): 1.8 min (bands at 146 k-points) and 2.0 min (bands at 39 k-points) on 16 vCPUs.", "Together these used 16 vCPU-hours."]}}